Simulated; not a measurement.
{"formula": "Tl2PbPu3O12", "space_group": "P-1", "property": "magnetic ground state among collinear orders", "method": {"name": "r²SCAN+U (U = 1 eV on Pu)", "program": "dft", "known_error": "Our tests don't give its error for the magnetic order of a compound of Np or Pu, and it can choose the wrong order, or give one to a crystal that really has none."}, "notes": ["The moments are spins alone, and a site's is that within a sphere whose radius is about 0.4 of its atom's shortest bond.", "A label such as Pu1 counts that element's sites, in the structure's order.", "The values with spin–orbit coupling rest on a further run, with no atom moved and the spins started along c. All the others leave it out. A small change in an actinide's spin doesn't show that the coupling matters little.", "The moments on plutonium are the spins alone, without the orbital moment, which opposes the spin and is usually as large or larger. The real moments on plutonium, and their order, may be quite different, or they may vanish.", "With spin–orbit coupling a gap in r²SCAN+U is usually too narrow, so it needn't be nearer the real one than the gap without.", "With a U, an order of the f orbitals can distort a crystal far more than it really does."], "caution": "Some of these results are doubtful; see the notes after them.", "structure": {"cell": {"a": 7.097, "b": 7.105, "c": 7.251, "alpha": 67.91, "beta": 68.11, "gamma": 69.01}, "sites": [["Tl", "2i", 0.4075, 0.4007, 0.3735], ["Pb", "1a", 0, 0, 0], ["Pu", "1b", 0, 0, 0.5], ["Pu", "1c", 0, 0.5, 0], ["Pu", "1d", 0.5, 0, 0], ["O", "2i", 0.1126, 0.7345, 0.761], ["O", "2i", 0.1354, 0.5342, 0.1495], ["O", "2i", 0.1499, 0.1329, 0.5362], ["O", "2i", 0.2605, 0.889, 0.2501], ["O", "2i", 0.2621, 0.2558, 0.8922], ["O", "2i", 0.4592, 0.858, 0.8609]], "relaxed_in": "r²SCAN+U (U = 1 eV on Pu)", "starting_structure": "a calculated one from the Alexandria database"}, "values": {"magnetic_order": "ferrimagnetic", "kind_of_order_is_decided_in_this_method": false, "net_moment_μB_per_formula_unit": 2.0, "magnetisation_T": 0.077, "site_moments_μB": {"Pu1": 1.69, "Pu3": 1.15, "Pu2": -1.06, "O4": -0.11, "O1": 0.06, "O2": 0.05, "O3": -0.1, "O6": -0.06}, "with_spin_orbit": {"sizes_of_spin_moments_μB": {"Pu": {"from": 1.0, "to": 1.55}}, "net_spin_moment_μB_per_formula_unit": 1.87}, "without_it_on_the_same_k_points": {"sizes_of_spin_moments_μB": {"Pu": {"from": 1.06, "to": 1.69}}, "net_spin_moment_μB_per_formula_unit": 2.0}, "list_of_orders": [{"order": "spins opposed in all of the Pu1–Pu2 pairs at 4.01 Å, none of the Pu1–Pu3 pairs at 4.02 Å, all of the Pu2–Pu3 pairs at 4.02 Å, none at 5.85 Å and all of the Pu1–Pu3 pairs at 5.94 Å", "energy_meV_per_magnetic_atom": -5.3}, {"order": "the ground state's order (spins opposed in all of the Pu1–Pu2 pairs at 4.01 Å, none of the Pu1–Pu3 pairs at 4.02 Å, all of the Pu2–Pu3 pairs at 4.02 Å, all at 5.85 Å and none of the Pu1–Pu3 pairs at 5.94 Å)", "energy_meV_per_magnetic_atom": -5.2}, {"order": "spins opposed in half of the Pu1–Pu2 pairs at 4.01 Å, none of the Pu1–Pu3 pairs at 4.02 Å, half of the Pu2–Pu3 pairs at 4.02 Å, half at 5.85 Å and all of the Pu1–Pu3 pairs at 5.94 Å", "energy_meV_per_magnetic_atom": -2.3}, {"order": "parallel spins", "energy_meV_per_magnetic_atom": 0}]}, "ground_state": {"method": "r²SCAN+U", "program": "dft", "energy_above_hull_meV_per_atom": 215}, "notes_on_the_results": {"notes": ["By their coarse meshes of k-points, the list's energies can be several meV off.", "The crystal's relaxation began in space group R-3m with 18 atoms in the primitive cell, and didn't keep that symmetry.", "The magnetic order is undecided, since the lowest states are too close to rank with confidence. One of them has opposed spins and no net moment, and the values are for another. Spins are opposed in all of the Pu1–Pu2 pairs at 4.01 Å and in none of the Pu1–Pu3 pairs at 4.02 Å.", "No state is clearly lower than this one, of those found from 21 collinear starts. The list's distances and energies, per Pu, are from rougher runs with fewer k-points, on the structure relaxed from parallel spins. With the two compared states relaxed and with the full k-points, this state lies 5.1 meV per Pu below parallel spins. The gap depends on the order: in r²SCAN+U and on the same k-points, another state, with opposed spins and no net moment, has a gap that is 0.06 eV wider. The list leaves out further states, from −2.3 up.", "The electrons with a U may settle in several states, and this is the lowest that a search found in this cell. The orbitals with a U have less symmetry than the starting structure, and the atoms were free to follow. A run that starts from free atoms' orbitals, with high parallel spins, ends instead in another insulating state. That lies 4 meV per atom above the lowest state that a search of the orbitals finds, with both on a starting guess that a learned potential had relaxed and DFT hadn't."]}}